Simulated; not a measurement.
{"formula": "CaV2O6", "space_group": "C2/m", "property": "relaxed structure and ground state", "method": {"name": "PBEsol", "program": "VASP 6.6.1", "in_general": "The crystal is relaxed with density functional theory in VASP, a plane-wave PAW code, using PBEsol, a GGA functional, with spin. DFT starts from a learned potential's guess (PET-MAD or PET-OMat) where that lies near the starting structure, and from the starting structure too where the guess goes far. A few collinear magnetic orders are tried wherever a moment survives, and the relaxation keeps the starting symmetry unless such an order lowers it. All this is at 0 K, for perfectly ordered crystals, without zero-point energy, spin–orbit coupling, a Hubbard U or long-range dispersion forces. VASP gives the energies, forces and stresses, and our own optimiser moves the atoms and the cell, with the stress corrected for the finite cutoff."}, "structure": {"cell": {"a": 10.474, "b": 3.618, "c": 7.167, "beta": 101.81}, "sites": [["Ca", "2a", 0, 0, 0], ["V", "4i", 0.2471, 0, 0.6754], ["O", "4i", 0.112, 0, 0.7534], ["O", "4i", 0.24, 0, 0.3964], ["O", "4i", 0.3738, 0, 0.8622]], "relaxed_in": "PBEsol", "starting_structure": "a calculated one from the Materials Project", "before_relaxation": {"space_group": "C2/m", "cell": {"a": 10.053, "b": 3.643, "c": 7.138, "beta": 104.05}, "sites": [["Ca", "2a", 0, 0, 0], ["V", "4i", 0.2327, 0, 0.6695], ["O", "4i", 0.0832, 0, 0.723], ["O", "4i", 0.2498, 0, 0.3978], ["O", "4i", 0.3567, 0, 0.8769]]}}, "values": {"volume_Å3_per_atom": 14.77, "density_g_per_cm3": 2.97, "formation_energy_eV_per_atom": -2.662, "band_gap_eV": 2.82, "least_direct_gap_eV": 2.86, "magnetic_order": "none"}, "notes_on_the_results": {"notes": ["Relaxed CaV₂O₆: space group C2/m, 9 atoms in the primitive cell, 14.77 Å³ per atom, 2.97 g/cm³", "Neighbours: Ca has 6 O (2 at 2.31 and 4 at 2.34 Å) [CaO₆ octahedron, angles 79 to 101°]. V has 5 O (2 at 1.63 to 1.68 and 3 at 1.89 to 1.99 Å, the nearest two 109° apart). O1 has 1 V at 1.63 Å and 1 Ca at 2.31 Å. O2 has 3 V (2 at 1.89 and 1 at 1.99 Å). O3 has 1 V at 1.68 Å and 2 Ca at 2.34 Å. The shortest V–V distance is 3.11 Å, Ca–Ca 3.62 Å and Ca–V 3.63 Å.", "DFT ends in this structure both from the starting structure and from a learned potential's guess.", "Formation energy: −2.662 eV per atom, from fcc Ca (space group Fm-3m), bcc V (space group Im-3m) and O₂ molecules.", "Magnetism: no moments survive from a start with parallel spins.", "Band gap (PBEsol): 2.82 eV, indirect, from the zone-boundary point k = (0, 0, 0.5) to the zone-boundary point k = (0.5, 0.5, 0). The least direct gap is 2.86 eV, at the zone-boundary point k = (1, 0, 0). Here k is in the reciprocal axes of the conventional cell."]}, "run_times": {"this_calculation": ["VASP, PBEsol single point, 3 runs (9 atoms): from 43 s (45 k-points, spin-polarised, light settings) to 45 s (36 k-points, spin-polarised, light settings) on 16 vCPUs, summing to 2.2 min.", "The learned potential PET-OMat, finite-difference Hessian to precondition DFT's relaxation, 2 runs (9 atoms): 9 s each on 4 vCPUs (Intel Xeon).", "VASP, PBEsol relaxation, 2 runs (9 atoms): 97 s (36 k-points, 5 steps) and 2.1 min (30 k-points, 7 steps) on 16 vCPUs (AMD EPYC).", "VASP, PBEsol single point with band energies (9 atoms, 80 k-points, bands at 197 k-points): 2.6 min on 16 vCPUs (AMD EPYC).", "Together these used 2.3 vCPU-hours."]}}